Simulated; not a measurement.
{"formula": "BaSrH2F6", "space_group": "C2/c", "property": "orbital make-up of the electronic states", "method": {"name": "r²SCAN, with Löwdin's projections of the states", "program": "our DFT code", "known_error": "In our tests on 61 crystals, our DFT code and VASP agreed within 0.05 eV on a centre and 1 point on a share nine times in ten, but another choice of orbitals often changes a share by 10 to 60% of itself, and typically moves a centre by 0.1 eV, or by 0.3 for an early metal's d and 0.7 for a metal's p."}, "notes": ["Our DFT code projects the states on free atoms' orbitals, made orthogonal by Löwdin's method, and our own script averages over energy, so counts and shares are approximate.", "A shell's centre is the mean energy of the middle 80% of its filled states, over all its element's atoms, and its marks are the means around their 10% and 90% points. Its count includes its share of the bonds, so a formally empty shell has one too.", "What a shell has below the lowest energy that is counted, as in the 2s bands of N, O and F, is left out, so its count can be short.", "Energies are from the valence-band top, and states are counted down to −12 eV, or −17 for Ba 5p. A shell may have gaps between its marks, so its centre is a mean and needn't be a level. Weight in a distant band can pull a mark far out, and the centre too.", "The shares of the highest filled and the lowest empty state are means over any states that are degenerate with them. Those within 0.3 eV can differ, since a flatter band nearby can outweigh that state.", "The empty d shells of Ba and Sr are projected on for the shares, and not for the counts.", "The d shells of Ba and Sr are wide enough to take in part of the neighbours' states, so their weight in the filled states can be too high.", "These states are calculated without spin–orbit coupling, which would split Ba 5p.", "The remaining notes are on the crystal's structure and ground state.", "The gap of a halide in r²SCAN is typically 25 to 35% too narrow, by our tests."], "caution": "Some of these results are doubtful; see the notes after them.", "structure": {"cell": {"a": 8.638, "b": 9.296, "c": 7.62, "beta": 122.52}, "sites": [["Ba", "4e", 0, 0.1014, 0.25], ["Sr", "4e", 0, 0.6581, 0.25], ["H", "8f", 0.2146, 0.3554, 0.2574], ["F", "8f", 0.1234, 0.4344, 0.1548], ["F", "8f", 0.1422, 0.1208, 0.9921], ["F", "8f", 0.189, 0.2406, 0.6246]], "relaxed_in": "r²SCAN", "starting_structure": "a calculated one from the Alexandria database"}, "values": {"filled_shells": {"Ba 5p": {"electrons_per_atom": 5.9, "centre_eV": -8.56, "lower_mark_eV": -8.7, "upper_mark_eV": -7.5}, "H 1s": {"electrons_per_atom": 0.3, "centre_eV": -5.8, "lower_mark_eV": -6.2, "upper_mark_eV": -5.3}, "F 2p": {"electrons_per_atom": 5.7, "centre_eV": -1.4, "lower_mark_eV": -4.1, "upper_mark_eV": -0.2}}, "shares_within_0.3_eV_of_the_valence_band_top_percent": {"F 2p": 96, "Ba 5d": 1, "Sr 4d": 1, "the rest": 2}, "shares_within_0.3_eV_of_the_conduction_band_bottom_percent": {"H 1s": 5, "Ba 5d": 2, "F 2p": 2, "Sr 4d": 1, "the rest": 89}, "shares_of_the_highest_filled_state_percent": {"F 2p": 97, "the rest": 3}, "shares_of_the_lowest_empty_state_percent": {"H 1s": 5, "Ba 5d": 1, "Sr 4d": 1, "F 2p": 1, "the rest": 92}}, "ground_state": {"method": "r²SCAN", "program": "our DFT code", "energy_above_hull_meV_per_atom": 35, "magnetic_order": "none"}, "notes_on_the_results": {"notes": ["The highest energy at which Ba 5p holds most of the states is −8.36 eV, and the next band begins 2.10 eV above that.", "The rest of the states lies in shells that aren't named, such as most elements' outer s, or in no orbital, as between the atoms. At the conduction-band bottom it is so large that the named shells are a poor description. Most metals' empty p shells aren't projected on, so their neighbours' counts and shares take in part of that weight."]}, "run_times": {"this_property": ["Our DFT code, r²SCAN single point with density of states, 2 runs (20 atoms, 100 k-points, 900-point k-mesh for the density of states): 21 to 40 s each on 16 vCPUs.", "Of these, the runs added for the analysis of the shells (methods run: r²SCAN) used 11 vCPU-minutes.", "Of these, the runs added for the analysis of the band edges (methods run: r²SCAN) used 5.6 vCPU-minutes.", "A calculation may also rest on runs that weren't added for it."]}}